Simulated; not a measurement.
{"material": "amorphous SiO₂/largely crystalline HfO₂ with an oxide layer of 75% Al and 25% Li", "family": "dipole layers between amorphous silica and largely crystalline hafnia", "design": {"dopant": "Al", "codopant": "Li", "share": 25}, "added_cations_1e14_per_cm2": {"Al": 5.44, "Li": 1.81}, "method": "Learned potentials made this structure. NEP89 quenched the two films, and PET-MAD relaxed them, and then, with every mass set to 25 u, melted the middle of the stack at 5000 K, held it at 3200 K for 4.5 ps, cooled it to 1400 K in 9 ps and then to 100 K, and relaxed it. r²SCAN at 500 eV (PAW, Γ point, dipole correction) then relaxed it for up to 12 steps, towards 0.12 eV/Å. Atoms tagged 0 stayed where the potentials put them, and those tagged 2 moved as one body. The undoped stacks' and crystalline oxides' values were calculated beforehand in the DFT code, with the same PAW files. A threshold shift is the vacuum step of a blank, which is the same stack with a layer of HfO₂, less this stack's.", "check_against_measurements": "This method missed its check: for six elements, differences between mean shifts were 0.32 V off, where 0.25 was allowed and predicting no change gives 0.44. That supports a large change's direction, and not its size. The other quantities are unchecked. Measured with Al alone, in other stacks: +40 mV for each 10¹⁴/cm² (Suarez-Segovia et al., IEEE Electron Device Letters), and +0.12 V for 0.56 nm of its oxide (Zheng et al., IEEE Transactions on Electron Devices, 2022). No measured shift was compared for Li.", "limits": "There is no silicon channel, gate metal or fixed charge, and the layer was put at the interface by hand. The potentials have no explicit long-range electrostatics. PET-MAD's energies favour large dipoles more than r²SCAN's do, so it probably exaggerates differences between layers. The slab's free faces can set its gap. The melt's height is fixed by an assumed volume for each oxide, which the added thickness mostly repeats.", "note": "This is one small glass. Its step scatters from glass to glass by 0.6 to 1.2 V, depending on the layer, so only the mean of many is a prediction. A state's shares are as the DFT code divides it among the atoms, and another division would give other shares.", "zero_of_the_shifts": "The blank only adds HfO₂ to HfO₂, which should shift nothing, yet its vacuum step lies 0.26 ± 0.05 V from that of the stack with no layer, for an unknown cause. So the zero of these shifts is unsure by about that much, and those from the blank were mostly more negative than the measured ones.", "threshold_shift_of_all_cells_V": {"mean": -0.305, "standard_error": 0.081, "cells": 128, "mean_from_the_stack_with_no_layer": -0.041}, "r2SCAN": {"vacuum_step_hafnia_less_silica_eV": -0.72, "slab_gap_eV": 4.407, "highest_filled_state_shares": {"O": 0.96, "Si": 0.0, "Hf": 0.04, "Al": 0.0, "Li": 0.0}, "lowest_empty_state_shares": {"O": 0.39, "Si": 0.0, "Hf": 0.6, "Al": 0.0, "Li": 0.0}, "threshold_shift_V": -0.865, "largest_force_left_eV_per_angstrom": 0.025, "dopants": {"Al": {"effective_coordination_number": 4.39, "oxygen_bond_angstrom": 1.825, "share_of_its_oxygens_on_Si": 0.62, "share_of_its_oxygens_on_Hf": 0.43}, "Li": {"effective_coordination_number": 3.43, "oxygen_bond_angstrom": 2.009, "share_of_its_oxygens_on_Si": 0.71, "share_of_its_oxygens_on_Hf": 0.57}}, "Si_O_Si_bridges": 40, "oxygens_on_one_Si": 16, "O_O_bonds": 0}, "structure_from_the_learned_potentials": {"cell_angstrom": [10.5, 10.5, 28.0], "elements": "O O Si O O O O Si O O O Si O O O Si O Si Si O O O O O O O Si O Si Si O O O Si O O Si O Si O Si O O O O Si O O Si O Si O O O O Si O O Si O O Si Si O O Si Si O Si Si O O O Hf O Hf O Hf Hf Hf Hf Hf O O O O O Hf O O O O O O O Hf O Hf O Hf O Hf O O Hf O Hf O Hf O O O Hf O O O O Hf O O O O O Hf O Hf Hf O O O Hf O Hf O O O O Hf O Hf O O O O O O Al Al Al Al O O O O Al O O Li Al O O Li", "tags": "011101100111100111110100110110010101000001100110000011000111101100001101111222121222221211121211222122211122121111222122121211211211111122222121111111111111111111", "positions_angstrom": [[8.967, 6.445, 8.129], [10.478, 8.246, 14.912], [1.653, 1.65, 10.815], [4.865, 7.046, 9.534], [9.405, 0.626, 8.015], [8.024, 5.725, 12.277], [9.136, 4.811, 10.181], [9.169, 3.607, 6.26], [5.308, 5.463, 5.301], [3.673, 1.684, 16.15], [1.817, 8.836, 13.276], [8.478, 7.281, 11.844], [3.864, 7.807, 11.868], [7.286, 8.563, 7.892], [1.901, 3.538, 7.542], [0.752, 1.802, 13.799], [8.603, 0.78, 10.363], [2.045, 4.272, 8.958], [9.754, 0.06, 9.46], [3.089, 9.219, 9.618], [4.008, 9.13, 7.381], [3.621, 4.74, 9.157], [6.119, 5.39, 7.733], [0.86, 5.498, 8.802], [5.297, 9.609, 10.705], [10.001, 7.658, 12.251], [3.455, 10.267, 8.377], [7.981, 3.016, 11.812], [4.26, 8.319, 10.405], [6.698, 5.622, 6.182], [3.082, 10.198, 5.219], [0.736, 0.56, 9.969], [2.336, 0.606, 7.553], [0.651, 7.726, 13.503], [7.866, 4.524, 5.834], [0.771, 1.834, 12.17], [9.377, 0.523, 6.388], [7.292, 7.122, 5.826], [1.704, 3.716, 5.939], [3.676, 7.601, 5.086], [1.979, 0.696, 5.958], [3.827, 9.034, 15.145], [7.471, 7.953, 12.996], [3.804, 6.419, 7.266], [4.608, 0.813, 8.899], [5.638, 5.785, 15.685], [6.017, 1.585, 10.976], [8.884, 2.026, 5.935], [8.414, 7.812, 8.803], [9.402, 3.874, 7.845], [4.685, 5.792, 8.457], [0.396, 0.261, 5.81], [1.716, 3.126, 10.078], [10.337, 0.587, 14.409], [2.661, 4.949, 5.376], [9.754, 5.168, 8.75], [0.123, 4.007, 5.577], [10.188, 4.351, 12.541], [7.593, 1.467, 11.419], [3.099, 4.017, 14.709], [7.924, 7.493, 10.349], [7.172, 8.71, 6.258], [8.877, 4.372, 11.7], [3.232, 1.134, 11.064], [8.358, 9.813, 5.889], [4.127, 9.036, 5.765], [3.829, 6.07, 5.683], [2.122, 2.226, 5.382], [3.472, 2.475, 14.695], [4.762, 0.678, 10.516], [5.762, 9.239, 5.592], [9.584, 8.934, 9.221], [7.295, 4.327, 19.201], [7.436, 2.957, 17.471], [1.892, 7.063, 16.602], [3.835, 9.356, 21.38], [0.334, 5.475, 22.86], [2.082, 1.52, 22.483], [5.069, 0.208, 15.239], [7.33, 4.112, 21.39], [5.628, 5.643, 18.847], [2.083, 6.772, 22.488], [9.073, 5.522, 20.908], [7.335, 7.92, 22.914], [9.071, 0.271, 20.896], [0.333, 7.918, 22.91], [3.77, 1.409, 19.228], [0.333, 4.109, 21.385], [3.76, 9.399, 19.116], [7.344, 6.853, 18.921], [7.463, 1.544, 18.955], [5.586, 8.242, 21.099], [4.102, 6.287, 15.68], [2.082, 5.521, 20.904], [0.274, 9.894, 19.234], [8.644, 0.628, 15.474], [7.33, 2.667, 22.912], [7.332, 9.358, 21.38], [9.079, 2.996, 21.096], [8.993, 5.595, 18.747], [9.082, 8.242, 21.096], [0.332, 9.357, 21.381], [7.327, 0.225, 22.854], [5.136, 7.348, 17.882], [7.138, 8.235, 17.488], [0.134, 4.356, 19.09], [9.078, 1.521, 22.482], [5.581, 2.995, 21.098], [2.121, 0.173, 18.77], [5.584, 5.524, 20.906], [6.734, 7.086, 15.7], [8.931, 4.313, 17.18], [0.42, 3.523, 17.267], [7.686, 0.497, 12.698], [3.834, 0.222, 22.853], [2.084, 2.992, 21.093], [0.333, 2.665, 22.905], [8.993, 0.221, 18.73], [5.58, 0.272, 20.894], [3.833, 7.916, 22.91], [4.133, 4.334, 19.223], [2.083, 8.242, 21.096], [5.944, 4.775, 16.948], [5.584, 6.771, 22.492], [5.541, 2.252, 17.678], [3.582, 2.884, 17.898], [5.581, 1.518, 22.483], [5.588, 9.89, 17.105], [0.277, 3.079, 14.69], [0.325, 0.224, 22.852], [5.572, 0.528, 18.826], [8.559, 9.737, 16.978], [3.432, 8.248, 16.993], [5.026, 9.868, 13.277], [9.357, 7.104, 17.436], [1.595, 2.009, 18.014], [7.33, 5.475, 22.87], [9.082, 6.772, 22.492], [3.83, 2.664, 22.912], [3.833, 4.108, 21.387], [2.08, 0.269, 20.9], [7.416, 2.174, 15.567], [3.833, 5.474, 22.862], [0.59, 5.158, 15.915], [1.257, 6.236, 13.784], [7.286, 9.52, 19.193], [0.044, 4.865, 14.176], [6.761, 9.606, 13.177], [2.466, 5.425, 15.766], [3.575, 8.77, 13.305], [6.995, 10.008, 14.901], [2.119, 9.751, 17.028], [2.32, 1.478, 14.086], [6.277, 5.126, 14.335], [10.462, 6.884, 16.066], [2.374, 4.288, 17.181], [4.911, 1.996, 14.094], [1.252, 9.742, 15.199], [7.59, 6.345, 14.157], [9.179, 5.974, 14.69], [9.401, 1.693, 17.247], [6.39, 3.169, 14.148]]}, "structure_after_r2SCAN": {"cell_angstrom": [10.5, 10.5, 28.0], "elements": "O O Si O O O O Si O O O Si O O O Si O Si Si O O O O O O O Si O Si Si O O O Si O O Si O Si O Si O O O O Si O O Si O Si O O O O Si O O Si O O Si Si O O Si Si O Si Si O O O Hf O Hf O Hf Hf Hf Hf Hf O O O O O Hf O O O O O O O Hf O Hf O Hf O Hf O O Hf O Hf O Hf O O O Hf O O O O Hf O O O O O Hf O Hf Hf O O O Hf O Hf O O O O Hf O Hf O O O O O O Al Al Al Al O O O O Al O O Li Al O O Li", "tags": "011101100111100111110100110110010101000001100110000011000111101100001101111222121222221211121211222122211122121111222122121211211211111122222121111111111111111111", "positions_angstrom": [[8.967, 6.445, 8.129], [10.322, 8.088, 14.946], [1.606, 1.639, 10.81], [4.854, 7.051, 9.523], [9.405, 0.626, 8.015], [7.893, 5.616, 12.231], [9.116, 4.792, 10.169], [9.169, 3.607, 6.26], [5.308, 5.463, 5.301], [3.509, 1.481, 16.143], [1.675, 8.666, 13.29], [8.35, 7.183, 11.844], [3.758, 7.743, 11.826], [7.286, 8.563, 7.892], [1.901, 3.538, 7.542], [0.582, 1.642, 13.775], [8.558, 0.697, 10.357], [2.037, 4.267, 8.964], [9.737, 0.036, 9.454], [3.06, 9.217, 9.601], [4.008, 9.13, 7.381], [3.615, 4.734, 9.148], [6.119, 5.39, 7.733], [0.86, 5.498, 8.802], [5.244, 9.585, 10.723], [9.864, 7.537, 12.284], [3.455, 10.267, 8.377], [7.953, 2.921, 11.757], [4.208, 8.298, 10.398], [6.698, 5.622, 6.182], [3.082, 10.198, 5.219], [0.71, 0.547, 9.951], [2.336, 0.606, 7.553], [0.502, 7.57, 13.539], [7.866, 4.524, 5.834], [0.702, 1.785, 12.153], [9.377, 0.523, 6.388], [7.292, 7.122, 5.826], [1.704, 3.716, 5.939], [3.676, 7.601, 5.086], [1.979, 0.696, 5.958], [3.698, 8.816, 15.131], [7.303, 7.826, 12.972], [3.804, 6.419, 7.266], [4.608, 0.813, 8.899], [5.469, 5.575, 15.669], [5.965, 1.564, 10.972], [8.884, 2.026, 5.935], [8.414, 7.812, 8.803], [9.402, 3.874, 7.845], [4.685, 5.792, 8.457], [0.396, 0.261, 5.81], [1.685, 3.117, 10.076], [10.148, 0.414, 14.33], [2.661, 4.949, 5.376], [9.754, 5.168, 8.75], [0.123, 4.007, 5.577], [10.095, 4.274, 12.531], [7.534, 1.379, 11.402], [2.885, 3.809, 14.709], [7.885, 7.471, 10.331], [7.172, 8.71, 6.258], [8.806, 4.301, 11.665], [3.182, 1.12, 11.051], [8.358, 9.813, 5.889], [4.127, 9.036, 5.765], [3.829, 6.07, 5.683], [2.122, 2.226, 5.382], [3.291, 2.275, 14.695], [4.709, 0.661, 10.522], [5.762, 9.239, 5.592], [9.591, 8.913, 9.209], [7.097, 4.065, 19.191], [7.249, 2.708, 17.482], [1.718, 6.851, 16.615], [3.637, 9.071, 21.369], [0.136, 5.19, 22.849], [1.884, 1.234, 22.472], [4.919, 0.015, 15.247], [7.132, 3.827, 21.379], [5.436, 5.387, 18.838], [1.885, 6.486, 22.477], [8.875, 5.237, 20.897], [7.137, 7.635, 22.904], [8.873, -0.014, 20.886], [0.135, 7.632, 22.899], [3.575, 1.137, 19.217], [0.135, 3.824, 21.374], [3.556, 9.125, 19.094], [7.152, 6.582, 18.918], [7.279, 1.276, 18.946], [5.388, 7.956, 21.088], [3.929, 6.063, 15.676], [1.884, 5.236, 20.893], [0.084, 9.62, 19.216], [8.494, 0.423, 15.476], [7.132, 2.382, 22.901], [7.134, 9.073, 21.369], [8.881, 2.71, 21.085], [8.802, 5.342, 18.74], [8.884, 7.956, 21.085], [0.134, 9.072, 21.37], [7.129, -0.06, 22.843], [4.96, 7.1, 17.881], [6.964, 7.981, 17.5], [-0.061, 4.092, 19.088], [8.88, 1.236, 22.471], [5.383, 2.71, 21.087], [1.923, -0.088, 18.754], [5.386, 5.239, 20.895], [6.55, 6.886, 15.684], [8.74, 4.071, 17.174], [0.236, 3.286, 17.268], [7.551, 0.372, 12.656], [3.636, -0.063, 22.842], [1.886, 2.707, 21.082], [0.135, 2.38, 22.894], [8.807, -0.045, 18.716], [5.382, -0.013, 20.883], [3.635, 7.631, 22.899], [3.945, 4.075, 19.216], [1.885, 7.957, 21.085], [5.771, 4.55, 16.92], [5.386, 6.486, 22.482], [5.352, 2.013, 17.696], [3.382, 2.631, 17.907], [5.383, 1.233, 22.472], [5.411, 9.658, 17.096], [0.061, 2.902, 14.663], [0.127, -0.061, 22.842], [5.386, 0.283, 18.825], [8.358, 9.503, 16.96], [3.269, 8.028, 16.984], [4.866, 9.736, 13.278], [9.175, 6.871, 17.451], [1.4, 1.756, 18.007], [7.132, 5.19, 22.859], [8.884, 6.487, 22.481], [3.632, 2.379, 22.901], [3.635, 3.823, 21.376], [1.882, -0.016, 20.889], [7.237, 1.948, 15.57], [3.635, 5.189, 22.851], [0.402, 4.957, 15.94], [1.097, 6.082, 13.84], [7.104, 9.252, 19.188], [-0.123, 4.703, 14.195], [6.603, 9.493, 13.136], [2.283, 5.212, 15.79], [3.429, 8.627, 13.302], [6.841, 9.85, 14.863], [1.97, 9.544, 16.987], [2.126, 1.267, 14.12], [6.113, 4.946, 14.302], [10.296, 6.698, 16.08], [2.184, 4.049, 17.185], [4.73, 1.817, 14.086], [1.108, 9.586, 15.178], [7.418, 6.178, 14.136], [9.006, 5.813, 14.683], [9.231, 1.444, 17.246], [6.215, 2.976, 14.167]]}, "run_times": ["melt and quench of 2 cells with the learned potential PET-MAD, 64 runs (162 atoms): 2,732 to 5,122 s each on 4 vCPUs (AMD EPYC, Intel Xeon).", "r²SCAN relaxation, 128 runs (162 atoms): 128 to 1,038 s each on 16 vCPUs (AMD EPYC, Intel Xeon).", "HSE06 single point, 4 runs (162 atoms): 562 to 957 s each on 16 vCPUs (AMD EPYC, Intel Xeon)."]}